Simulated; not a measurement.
{"formula": "V4Fe5Al", "space_group": "P4/mmm", "property": "magnetic moments under pressure", "method": {"name": "r²SCAN, from cells of slightly less and more volume with the shape and atoms relaxed, at 0 K", "program": "dft", "known_error": "In our tests of r²SCAN on three strongly magnetic metals, the net moment's fall with pressure was within 12% of the measured one in two of them, but three times too small in YFe₂, and in 29 crystals whose d ln m/d ln V was 1 or more, another meta-GGA found no magnetic order in half, and typically differed by a factor of two in the rest."}, "notes": ["The remaining notes are on the crystal's structure and ground state.", "r²SCAN puts the magnetic metals Cr, Fe and Co too low in energy beside many of their compounds, so one that has been made can seem unstable, most of all where that element is among its competing phases.", "r²SCAN can give a metal moments that are too large, or that the real one lacks, and can choose the wrong order."], "structure": {"cell": {"a": 2.911, "c": 14.496}, "sites": [["V", "2g", 0, 0, 0.1021], ["V", "2g", 0, 0, 0.3059], ["Fe", "1c", 0.5, 0.5, 0], ["Fe", "2h", 0.5, 0.5, 0.2029], ["Fe", "2h", 0.5, 0.5, 0.3966], ["Al", "1b", 0, 0, 0.5]], "relaxed_in": "r²SCAN", "starting_structure": "a calculated one from the Alexandria database"}, "values": {"log_moment_slope_with_log_volume": 3.77, "hydrostatic_bulk_modulus_GPa": 109}, "ground_state": {"method": "r²SCAN", "program": "dft", "energy_above_hull_meV_per_atom": 77, "magnetic_order": "antiferromagnetic"}, "notes_on_the_results": {"notes": ["With 2% less and more volume (steps of 0.02 in ln V), and the shape and atoms relaxed, in the same magnetic order, the pressure changes by +2.31 and −2.04 GPa, which is a bulk modulus of 109 GPa. Each 1% of volume changes a by 0.38% and c by 0.24%.", "The integral of the spin density's size, which is 1.60 μB per atom, changes by −7.77% when squeezed and by +7.30% when stretched, so d ln m/d ln V is 3.77."]}, "run_times": {"this_property": ["r²SCAN relaxation in a fixed cell, 5 runs (20 atoms, 392 k-points, spin-polarised): from 35 s (2 steps) to 56 s (3 steps) on 16 vCPUs (AMD EPYC), summing to 3.7 min."]}}